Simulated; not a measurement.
{"formula": "YBiSe3", "space_group": "R3m", "property": "lattice thermal conductivity", "of": {"temperature_K": 600}, "method": {"name": "the phonons' Boltzmann equation with three-phonon, four-phonon and isotope scattering, and wave-like tunnelling between branches, on forces from r²SCAN+rVV10", "program": "The DFT code, phono3py 4.13 and FourPhonon 1.3, with our own scripts for the force constants", "known_error": "In our test of r²SCAN+rVV10 near 300 K on 14 crystals of layers or chains, and none of molecules, it was typically a factor of 1.4 from the measured value, and mostly too high."}, "notes": ["The crystal is taken as perfectly ordered, and any mixing of its elements on one kind of site, as in a solid solution, would usually lower the conductivity, and greatly if their masses differ widely.", "The conductivity is a mean over directions, for the perfect lattice as it is at 0 K, whether or not that survives to this temperature.", "The force constants were fitted to the forces in 166 randomly displaced supercells, with Born charges found by perturbation theory with r²SCAN.", "Across weak bonds the value is the least sure: in three layered crystals, other random supercells moved it by 11 to 24%, and the ratio of the best direction to the worst by up to 37%.", "The strongest bonds set the cubic forces' share, which says little of a loosely held atom.", "The carriers' medians are weighted by the heat that each mode carries, and that of the free path needn't be the product of the other two. These medians follow whichever modes still carry the heat, so more scattering can raise them.", "The carriers' speed along a direction is only its part that way, and the figures that name no direction are of the mean.", "Branches are counted from the lowest at each wavevector.", "The phonons' mesh has 2,601 wavevectors, and a listed mode's share of the heat is that of all its equivalent wavevectors together. The modes nearest Γ also stand for the longer waves that the mesh misses, so their shares, and those of the lowest frequencies, depend on the mesh.", "Tunnelling between branches is in the conductivity, and is left out of the shares of the heat and of the medians.", "An element's sites are numbered in the order in which the structure lists them.", "Wavevectors q are in the reciprocal axes of the conventional cell.", "The vibrations are calculated without spin–orbit coupling, which can shift them with such heavy atoms.", "The remaining notes are on the crystal's structure and ground state.", "Without spin–orbit coupling, the gap in r²SCAN+rVV10 of a compound of Pb, Bi or Po can be far wider than the real one, as it is in PbTe and Bi₂Te₃.", "With spin–orbit coupling a gap in r²SCAN+rVV10 is usually too narrow, so it needn't be nearer the real one than the gap without."], "caution": "Some of these results are doubtful; see the notes after them.", "values": {"conductivity_W_per_m_K": 1.5, "conductivity_by_axis_W_per_m_K": {"a": 1.9, "b": 1.9, "c": 0.64}, "isotopically_pure_conductivity_W_per_m_K": 1.5, "conductivity_in_100_nm_grains_W_per_m_K": 1.1, "conductivity_by_axis_within_one_100_nm_grain_W_per_m_K": {"a": 1.5, "b": 1.5, "c": 0.32}, "frequency_below_which_heat_is_carried_in_100_nm_grains_cm-1": {"50%": 42, "90%": 92}, "percent_of_heat_by_the_lowest_three_branches_in_100_nm_grains": 71, "lattice_thermal_diffusivity_mm2_per_s": 1.0, "isochoric_heat_capacity_MJ_per_m3_K": 1.44, "heat_carriers": {"median_free_path_nm": 20, "median_speed_km_per_s": 1.7, "median_lifetime_ps": 9.8, "percent_of_heat_capacity_that_carries_half_the_heat": 1.2}, "heat_carriers_along_the_best_direction": {"median_speed_km_per_s": 1.3, "median_lifetime_ps": 7.7, "percent_of_heat_capacity_that_carries_half_the_heat": 1.3}, "heat_carriers_along_the_worst_direction": {"median_speed_km_per_s": 1.4, "median_lifetime_ps": 56, "percent_of_heat_capacity_that_carries_half_the_heat": 0.04}, "frequency_below_which_heat_is_carried_cm-1": {"50%": 33, "90%": 87}, "percent_of_heat_by_frequency_cm-1": {"0 to 20": 23, "20 to 40": 37, "40 to 60": 16, "60 to 80": 10, "80 to 100": 7, "100 to 120": 2, "over 120": 4}, "percent_of_heat_by_branch": {"1": 26, "2": 24, "3": 28, "4": 6, "5": 6, "6": 4, "7 to 15": 5}, "modes_that_carry_the_most_heat": [{"branch": 3, "at": "q = (0, 0, 1/3)", "equivalent_wavevectors": 2, "frequency_cm-1": 11, "speed_km_per_s": 2.7, "lifetime_ps": 200, "percent_of_heat": 3.4}, {"branch": 3, "at": "q = (1/17, 0, 0)", "equivalent_wavevectors": 6, "frequency_cm-1": 20, "speed_km_per_s": 3.5, "lifetime_ps": 25, "percent_of_heat": 3.2}, {"branch": 3, "at": "q = (1/17, 0, 1/3)", "equivalent_wavevectors": 6, "frequency_cm-1": 20, "speed_km_per_s": 3.3, "lifetime_ps": 34, "percent_of_heat": 3.0}, {"branch": 1, "at": "q = (0, 1/17, 1/3)", "equivalent_wavevectors": 6, "frequency_cm-1": 11, "speed_km_per_s": 1.7, "lifetime_ps": 120, "percent_of_heat": 2.8}, {"branch": 2, "at": "q = (0, 1/17, 1/3)", "equivalent_wavevectors": 6, "frequency_cm-1": 12, "speed_km_per_s": 1.9, "lifetime_ps": 66, "percent_of_heat": 2.0}, {"branch": 1, "at": "q = (1/17, 0, 0)", "equivalent_wavevectors": 6, "frequency_cm-1": 9, "speed_km_per_s": 1.7, "lifetime_ps": 64, "percent_of_heat": 1.9}, {"branch": 2, "at": "q = (1/17, 0, 0)", "equivalent_wavevectors": 6, "frequency_cm-1": 12, "speed_km_per_s": 2.2, "lifetime_ps": 37, "percent_of_heat": 1.8}, {"branch": 3, "at": "q = (0, 1/17, 1/3)", "equivalent_wavevectors": 6, "frequency_cm-1": 22, "speed_km_per_s": 3.3, "lifetime_ps": 19, "percent_of_heat": 1.7}], "heat_capacity_weighted_anharmonic_linewidth_percent_of_frequency": 4.0, "cubic_forces_at_classical_thermal_displacements_percent_of_harmonic": 26, "four_phonon_percent_of_heat_carrying_phonons_scattering": 12, "tunnelling_percent_of_conductivity": 7}, "structure": {"cell": {"a": 4.126, "c": 29.045}, "sites": [["Y", "3a", 0, 0, 0], ["Bi", "3a", 0, 0, 0.201], ["Se", "3a", 0, 0, 0.3815], ["Se", "3a", 0, 0, 0.6048], ["Se", "3a", 0, 0, 0.8151]], "relaxed_in": "r²SCAN+rVV10", "starting_structure": "a calculated one, made by putting other elements into a structure from the Materials Project or the Crystallography Open Database and relaxing it with the learned potential PET-OMat"}, "ground_state": {"method": "r²SCAN+rVV10", "program": "dft", "energy_above_hull_meV_per_atom": 36, "magnetic_order": "none"}, "notes_on_the_results": {"notes": ["The conductivity would be 14% higher without four-phonon scattering, and 4% lower in the relaxation-time approximation.", "Our own correction for the longest sound waves, which phono3py's mesh samples poorly, gives 9% of the conductivity.", "The grains' walls are taken to scatter every phonon. The conductivity in grains includes 0.11 W/(m K) of tunnelling, which was calculated again with the walls' scattering added to the modes' widths. The values by axis within one grain include tunnelling.", "Tunnelling isn't calculated again for the mean values without four-phonon scattering and with one isotope of each element, but is held at 0.11 W/(m K).", "By the fitted force constants, the lowest optical mode at Γ is 44 cm⁻¹, moving the atoms mostly perpendicular to c, with 42% of its kinetic energy on Bi, 34% on Se (23% on Se1) and 24% on Y; and the lowest mode of the waves that double the cell, at q = (0, 0, 3/2), is 17 cm⁻¹, moving the atoms mostly perpendicular to c, with 49% of its kinetic energy on Bi, 38% on Se (15% on Se3 and 12% on Se2) and 13% on Y. Under 40 cm⁻¹ the fit can be off by tens of cm⁻¹, and can hide a weak instability. A mode can be low because its atoms are heavy, so these shares needn't show which atom is held most loosely.", "At 600 K its phonons are strongly damped. Heat then also shifts their frequencies, which is left out, and can change the value by a third or more.", "A separate calculation of its harmonic spectrum, by frozen waves, found no imaginary mode at its own wavevectors."]}, "run_times": {"this_property": ["Drawing of randomly displaced supercells: 1 s on 4 vCPUs (Intel Xeon).", "r²SCAN+rVV10 single point, 127 runs: from 9 s (20 atoms, 2×2×2 k-mesh) to 61 s (30 atoms, 12 k-points) on 4 vCPUs, summing to 50 min.", "r²SCAN+rVV10 single point, 43 runs: from 6 s (30 atoms, 2×2×2 k-mesh) to 40 s (30 atoms, 36 k-points) on 16 vCPUs, summing to 8.7 min.", "r²SCAN DFPT permittivity and Born charges with their ground state (5 atoms, 200 k-points, further k-points of its own for the field's response): 26 s on 4 vCPUs (AMD EPYC).", "phono3py and FourPhonon, phonon Boltzmann transport with three-phonon scattering and randomly sampled four-phonon processes, after a fit of force constants to given forces (5 atoms, 2,601 three-phonon q-points): 5.3 min on 16 vCPUs (AMD EPYC).", "Together these used 7.1 vCPU-hours."]}}